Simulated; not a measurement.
{"formula": "BaNi", "space_group": "R-3m", "property": "one free layer's structure and bands, and the energy to peel it off the crystal", "method": {"name": "r²SCAN+rVV10", "program": "dft", "known_error": "Layers with moments or a Hubbard U are all but untested against measurement, and in our tests of r²SCAN+rVV10 on others its exfoliation energies lay within the wide scatter of measurements for three crystals and 35% under the one measurement for a fourth, and of gapless layers only graphene has been compared, whose work function it put 0.3 eV too low."}, "notes": ["The layer's values leave out spin–orbit coupling.", "The free layer keeps the order of spins that it has within the crystal, though the crystal as a whole is antiferromagnetic, and no other was tried.", "r²SCAN can give a metal moments that the real one lacks, so the layer's may be false, and so may the bands that it has with them.", "The layer was relaxed with about 14 Å of vacuum between its images, keeping its symmetry, and wasn't tested for distortions or unstable vibrations. Its cell is converged to about 0.3% by its stress, with any steps made between relaxations in fixed cells.", "The space group and the ground state are the bulk crystal's, as are the sizes of the errors in the later notes, though their warnings about the method hold for the layer too."], "caution": "Some of these results are doubtful; see the notes after them.", "values": {"exfoliation_energy_meV_per_Å2": 38.8, "exfoliation_energy_meV_per_atom": 147, "layer_band_gap_eV": 0.0, "layer_states_at_fermi_level_per_eV_per_atom": 0.52, "layer_work_function_eV": 2.76, "layer_magnetic_order": "ferromagnetic", "layer_net_moment_μB_per_formula_unit": 0.71, "layer_thickness_between_outermost_nuclei_Å": 4.1, "layer_strain_when_freed_percent": 0.0, "layer_spacing_in_the_crystal_Å": 8.43, "shortest_contact_between_layers_Å": 4.93}, "structure": {"free_layer": {"layer_group_in_its_standard_setting": "p6/mmm", "cell": {"a": 4.182, "b": 4.182, "gamma": 120.0}, "columns": ["element", "x", "y", "height_Å", "moment_within_its_sphere_μB"], "atoms": [["Ba", 0.0, 0.0, -2.051, -0.03], ["Ba", 0.0, 0.0, 2.051, -0.03], ["Ni", 0.3333, 0.6667, 0.0, -0.45], ["Ni", 0.6667, 0.3333, 0.0, -0.45]], "relaxed_in": "r²SCAN+rVV10"}, "bulk_crystal": {"cell": {"a": 4.182, "c": 25.292}, "sites": [["Ba", "6c", 0, 0, 0.0816], ["Ni", "6c", 0, 0, 0.3332]], "relaxed_in": "r²SCAN+rVV10", "starting_structure": "a calculated one from the Alexandria database"}}, "ground_state": {"method": "r²SCAN+rVV10", "program": "dft", "energy_above_hull_meV_per_atom": 39, "magnetic_order": "antiferromagnetic", "kind_of_order_is_decided_in_this_method": false}, "notes_on_the_results": {"notes": ["Those differ slightly, which adds to the error of any difference between the runs, and can by itself fail a check.", "The shortest contact between the crystal's layers is Ba–Ba, which may be partly a chemical bond, unlike those in the van der Waals crystals of our tests.", "The remaining notes are on the crystal's structure and ground state.", "The magnetic order is undecided, since the lowest states are too close to rank with confidence. DFT often gives a metal weak moments that the real one lacks, so this one's may not be real."]}, "run_times": {"this_property": ["r²SCAN+rVV10 single point, 2 runs (8 atoms, 676 k-points, spin-polarised): 26 s to 2.1 min each on 16 vCPUs (AMD EPYC).", "r²SCAN+rVV10 single point, 2 runs (4 atoms, 169 k-points, spin-polarised, cell with vacuum): 28 to 30 s each on 4 vCPUs (AMD EPYC).", "r²SCAN+rVV10 relaxation in a fixed cell, 2 runs (4 atoms, 169 k-points, spin-polarised, cell with vacuum, 3 steps): 25 to 30 s each on 16 vCPUs (AMD EPYC).", "r²SCAN+rVV10 single point with band energies (4 atoms, 169 k-points, bands at 96 k-points, spin-polarised, cell with vacuum): 22 s on 16 vCPUs (AMD EPYC).", "Together these used 65 vCPU-minutes."]}}